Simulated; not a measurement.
{"title": "On α-AlF₃(01-12) at its sixfold site, one Al atom takes 2 NMe₃", "sort": "ligand addition", "process": "A model of a step in thermal atomic layer etching. Materials and reagents are varied systematically, so this pair needn't be a known or workable etch.", "surface": "α-AlF₃(01-12) at its sixfold site. The reacting atom is one of the top Al atoms, chosen for its bonds to F. It starts with 6 F as neighbours, of which 1 F is terminal.", "notation": "Each energy is that of its equation's right side less the left, so it's negative where energy is released. What isn't in square brackets is a gas. NMe₃ is trimethylamine.", "series": [{"series": "On fluorides and fluorinated surfaces, a metal atom takes 2 NMe₃", "what_changes": "the surface", "here": "α-AlF₃(01-12) at its sixfold site"}, {"series": "On surfaces of AlF₃, a metal atom takes 2 NMe₃", "what_changes": "the face or the site", "here": "α-AlF₃(01-12) at its sixfold site"}, {"series": "On α-AlF₃(01-12) at its sixfold site, one Al atom takes 2 of a neutral base", "what_changes": "the ligand", "here": "NMe₃"}, {"series": "On α-AlF₃(01-12) at its sixfold site, one Al atom takes one NMe₃ after another", "what_changes": "their number", "here": 2}], "method": {"slab": "The slab was cut from the crystal, at r²SCAN+rVV10's lattice, as a stoichiometric and nonpolar one whose ending the learned potential PET-MAD chose. Both its sides were relaxed in r²SCAN+rVV10 before its lowest atoms were held. For this record DFT relaxed all but the 56 held atoms of the slab's 192 (Al₄₈F₁₄₄), in a periodic cell of 13.87 by 13.87 Å at 88° (1.92 nm²) that is 30 Å high.", "dft": "Plane-wave PAW DFT in our DFT code, with a cutoff of 570 eV (around which the plane waves fade out), the Γ point alone, Gaussian smearing of 0.02 eV and a dipole correction. Each gas is one molecule in a box, at the same cutoff. Structures were converged on r²SCAN+rVV10's own forces, to 0.03 eV/Å unless a doubt says otherwise, by our optimiser, in which a learned potential only chooses the next point. Each energy is then a single point with a search for lower electronic states, magnetic ones included. The values in HSE06-D3(BJ), rev-vdW-DF2, RPBE and ωB97M-V are such single points on r²SCAN+rVV10's structures, and not those methods' own minima or saddles. RPBE has no dispersion term, so can put a state that dispersion binds, as it does a large adsorbed molecule, far too high.", "search": "Each changed surface was searched with the potential PET-MAD-S 1.6, learned from r²SCAN without spin, with D3(BJ) added, in 144 to 480 relaxations from random starts, short hot dynamics, ligands placed anew and hops of anions. Only forms in which every ligand is whole and bonded to the reacting atom, and no other metal atom has moved by over 1.6 Å, were counted. Those counts include a deeper search, from new starts and with more moves of anions, for the surface with 2 NMe₃ on its Al atom and the surface without its Al atom and 3 F. For the surface without its Al atom and 3 F, with its other metal atoms free to change sites, DFT also relaxed a form that was found from another start. The vacancy was also searched without the limit on moves. More starts were then made from these states' forms and their relatives' (with other ligands, or more or fewer, on this slab or a like one), and most were first relaxed and ranked with a second learned potential. Such a start led DFT to the given form of [the surface without its Al atom and 3 F, with its other metal atoms free to change sites]. This record's counts and times leave out that ranking, and the starts that weren't kept. Molecules' shapes and spins were searched with the learned potential OrbMol-v2. DFT relaxed the lowest one or few of each, and its own lowest is given. A lower form may exist.", "crystal": "The bulk crystal is AlF₃ in the space group R-3c, relaxed in r²SCAN+rVV10, with a 5×5×5 mesh of k-points."}, "known_errors": ["This sort of step hasn't been checked against measurements on surfaces.", "A search with twice the effort and another seed led DFT to a form of one of the changed surfaces over 0.1 eV lower in 11 of 46 repeated cases (by up to 1.33 eV). Those repeats were made without any deeper search. On halides, slabs with 1.5 to 2.1 times the atoms changed 12 cases' energies by 0.076 eV on average (2.1% of their mean size), and by at most 0.22. VASP, on the same structures and where it found the same total moments, changed 26 cases' energies by 0.035 eV on average (1.3% of their mean size), and by at most 0.18. A finer k-mesh changed 24 cases' energies by 0.007 eV on average (0.2% of their mean size), and by at most 0.08.", "With two or more ligands on the atom, one search alone can miss a far lower form. ", "Molecules and crystals passed our check of the changes between like cases, against measured or tabulated enthalpies, which include the vibrations that these energies lack. r²SCAN+rVV10's mean errors, with their shares of the enthalpies' mean size, were 0.17 eV (5%) for 19 sublimations of halides, 0.10 eV (9%) for 13 gaseous dimers and adducts, 0.31 eV (33%) for 9 gas reactions that each exchange two to four F for Cl (half of it from InF₃ alone) and 0.33 eV (35%) for 4 reactions that form gaseous acetylacetonates. In the first two groups its values mostly lie above the enthalpies. On r²SCAN+rVV10's structures the four shares were 4, 8, 50 and 52% in HSE06-D3(BJ); 11, 10, 39 and 46% in rev-vdW-DF2; 43, 42, 41 and 53% in RPBE; 4, 5, 35 and 24% in ωB97M-V.", "Energies are electronic ones, extrapolated to no smearing, with no zero-point, thermal or entropy terms and no spin–orbit coupling. They hold for this slab and coverage, and the slab's size wasn't varied for this case.", "These are differences between minima. No barrier was calculated, nor any decomposition of the ligands, and each gas is the one written molecule, though some would condense or form larger ones."], "values": [{"quantity": "energy to take up the last ligand", "definition": "[the surface with 1 NMe₃ on its Al atom] + NMe₃ → [the surface with 2 NMe₃ on its Al atom]", "eV": {"r²SCAN+rVV10": 0.35, "HSE06-D3(BJ)": 0.31, "rev-vdW-DF2": 0.19, "RPBE": 0.46, "ωB97M-V": 0.25}, "agreement": "The 4 methods with dispersion agree on the sign, and span 0.16 eV, or 46% of r²SCAN+rVV10's value. RPBE, without dispersion, has the same sign as r²SCAN+rVV10."}, {"quantity": "energy for the atom to leave with its ligands", "definition": "[the surface with 2 NMe₃ on its Al atom] → [the surface without its Al atom and 3 F] + AlF₃(NMe₃)₂", "eV": {"r²SCAN+rVV10": 3.92, "HSE06-D3(BJ)": 3.6, "rev-vdW-DF2": 3.29, "RPBE": 1.33, "ωB97M-V": 3.88}, "agreement": "The 4 methods with dispersion agree on the sign, and span 0.63 eV, or 16% of r²SCAN+rVV10's value. RPBE, without dispersion, has the same sign as r²SCAN+rVV10."}, {"quantity": "energy for the atom to leave as its plain halide", "definition": "[the starting surface] → [the surface without its Al atom and 3 F] + AlF₃", "eV": {"r²SCAN+rVV10": 5.76, "HSE06-D3(BJ)": 5.3, "rev-vdW-DF2": 4.82, "RPBE": 3.32, "ωB97M-V": 5.52}, "agreement": "The 4 methods with dispersion agree on the sign, and span 0.94 eV, or 16% of r²SCAN+rVV10's value. RPBE, without dispersion, has the same sign as r²SCAN+rVV10."}, {"quantity": "energy of the whole removal from this site", "definition": "[the starting surface] + 2 NMe₃ → [the surface without its Al atom and 3 F] + AlF₃(NMe₃)₂", "eV": {"r²SCAN+rVV10": 2.54, "HSE06-D3(BJ)": 2.37, "rev-vdW-DF2": 2.01, "RPBE": 1.43, "ωB97M-V": 2.41}, "agreement": "The 4 methods with dispersion agree on the sign, and span 0.53 eV, or 21% of r²SCAN+rVV10's value. RPBE, without dispersion, has the same sign as r²SCAN+rVV10."}, {"quantity": "energy of the vacancy's healing", "definition": "[the surface without its Al atom and 3 F] → [the surface without its Al atom and 3 F, with its other metal atoms free to change sites]", "eV": {"r²SCAN+rVV10": -0.78, "HSE06-D3(BJ)": -0.61, "rev-vdW-DF2": -0.77, "RPBE": -0.86, "ωB97M-V": -0.8}, "agreement": "The 4 methods with dispersion agree on the sign, and span 0.19 eV, or 24% of r²SCAN+rVV10's value. RPBE, without dispersion, has the same sign as r²SCAN+rVV10."}, {"quantity": "energy of the whole removal from the bulk crystal", "definition": "[one Al atom's share of the bulk crystal] + 2 NMe₃ → AlF₃(NMe₃)₂", "eV": {"r²SCAN+rVV10": 0.21, "HSE06-D3(BJ)": 0.2, "rev-vdW-DF2": 0.02, "RPBE": -0.07, "ωB97M-V": 0.14}, "agreement": "The 4 methods with dispersion agree on the sign, and span 0.19 eV, or 90% of r²SCAN+rVV10's value. RPBE, without dispersion, has the opposite sign to r²SCAN+rVV10."}], "notes": ["In the search for the surface with 1 NMe₃ on its Al atom, the learned potential met a form 0.34 eV below its own lowest, in which a ligand was no longer bonded to the reacting atom, and which DFT didn't calculate. That form was passed over, so the state may be metastable.", "With 1 NMe₃, 1 of the surface's own F has gone to a new site, and that state's energy includes this, on which the methods can differ much.", "In the search for the surface with 2 NMe₃ on its Al atom, the learned potential met a form 2.19 eV below its own lowest, in which a ligand was no longer bonded to the reacting atom, and which DFT didn't calculate. That form was passed over, so the state may be metastable.", "With 2 NMe₃, the Al atom has moved 3.4 Å from its site, and is already partly removed.", "In r²SCAN+rVV10 the last NMe₃'s uptake costs energy. Only forms that hold it on this Al atom were counted, so that state may be a forced one, whose energy includes the cost of opening the site, or a lower form was missed. The bonds that tie the atom to the surface fall from 5 to 3.", "The energies of leaving and removal are to the vacancy at the atom's own site. Adding the energy of healing gives them once its neighbours have moved."], "states": {"about": "All of these are r²SCAN+rVV10's, unless a key names another method. An atom's number is its place in the cell, and a bonded neighbour is any atom within about 1.3 times the sum of the covalent radii. A slab's gap and edges are those of the whole thin slab at its k-points, surface states and underside included, so they aren't the material's own. Where a molecule has no bound empty level, its LUMO is a state of its box. The dipole is the whole cell's, and is positive where its positive end is on top. Numbers differ from state to state. Positions are those of the reacting atom, its ligands and their bonded neighbours, or of the atoms around a vacancy, with the vacuum along +z.", "each": [{"state": "the starting surface", "formula": "Al₄₈F₁₄₄", "bonded_neighbours_Å": {"Al18": "F178 1.66, F65 1.84, F117 1.84, F105 1.85, F104 1.86, F61 1.90"}, "bonds_that_tie_it_to_the_surface_Å": {"Al18": [1.84, 1.84, 1.85, 1.86, 1.9]}, "bader_charges_e": {"Al18": 2.66}, "gap_eV": {"r²SCAN+rVV10": 6.76, "HSE06-D3(BJ)": 8.2}, "band_edges_from_the_vacuum_eV": {"r²SCAN+rVV10": {"highest_filled": -10.18, "lowest_empty": -3.42}, "HSE06-D3(BJ)": {"highest_filled": -11.37, "lowest_empty": -3.17}}, "dipole_e_Å": 0.0, "positions_Å": "Al18 10.82 0.39 14.92; F61 11.07 0.01 13.07; F65 12.62 0.09 15.10; F104 11.20 2.14 14.41; F105 9.06 0.62 14.42; F117 10.52 -1.41 15.13; F178 10.53 0.81 16.50"}, {"state": "the surface with 1 NMe₃ on its Al atom", "formula": "Al₄₈C₃H₉NF₁₄₄", "other_starts_relaxed_by_dft_lie_higher_by_eV": [0.02, 0.23], "bonded_neighbours_Å": {"Al18": "F117 1.74, F65 1.83, F105 1.84, F104 1.84, F61 1.85, N193 2.04"}, "bonds_that_tie_it_to_the_surface_Å": {"Al18": [1.74, 1.83, 1.84, 1.84, 1.85]}, "ligands'_bonds_to_metal_atoms_Å": ["NMe₃: N193–Al18 2.04"], "rise_from_its_starting_place_Å": 0.0, "bader_charges_e": {"Al18": 2.64, "N193": -1.2, "sum over the ligands": 0.09}, "gap_eV": {"r²SCAN+rVV10": 6.11, "HSE06-D3(BJ)": 7.5}, "dipole_e_Å": 0.99}, {"state": "the surface with 2 NMe₃ on its Al atom", "formula": "Al₄₈C₆H₁₈N₂F₁₄₄", "other_starts_relaxed_by_dft_lie_higher_by_eV": [0.04, 0.15], "bonded_neighbours_Å": {"Al18": "F101 1.68, F184 1.86, F65 1.95, F117 1.95, N193 2.06, N206 2.16"}, "bonds_that_tie_it_to_the_surface_Å": {"Al18": [1.86, 1.95, 1.95]}, "ligands'_bonds_to_metal_atoms_Å": ["NMe₃: N193–Al18 2.06", "NMe₃: N206–Al18 2.16"], "rise_from_its_starting_place_Å": 2.32, "bader_charges_e": {"Al18": 2.6, "N193": -1.21, "N206": -1.16, "sum over the ligands": 0.16}, "gap_eV": {"r²SCAN+rVV10": 6.43, "HSE06-D3(BJ)": 7.4}, "band_edges_from_the_vacuum_eV": {"r²SCAN+rVV10": {"highest_filled": -7.98, "lowest_empty": -1.55}, "HSE06-D3(BJ)": {"highest_filled": -8.7, "lowest_empty": -1.3}}, "dipole_e_Å": 2.15, "positions_Å": "Al18 12.56 -1.46 17.24; F65 13.13 -0.16 15.91; F101 12.22 -2.69 18.34; F117 11.23 -2.04 15.93; F184 13.66 -2.61 16.28; N193 11.06 -0.30 18.04; C194 10.90 1.01 17.36; C195 9.76 -1.04 17.93; C196 11.24 -0.06 19.49; H197 10.69 0.86 16.31; H198 11.81 1.60 17.47; H199 10.06 1.56 17.81; H200 9.44 -1.08 16.90; H201 9.01 -0.50 18.51; H202 9.88 -2.04 18.34; H203 11.36 -1.01 20.00; H204 10.36 0.45 19.88; H205 12.10 0.58 19.67; N206 14.30 -0.79 18.32; C207 14.28 -1.28 19.73; C208 14.53 0.68 18.34; C209 15.52 -1.39 17.72; H210 13.53 -0.75 20.31; H211 15.26 -1.10 20.18; H212 14.06 -2.34 19.74; H213 15.39 0.90 18.97; H214 13.66 1.20 18.72; H215 14.76 1.04 17.34; H216 16.40 -1.01 18.24; H217 15.60 -1.11 16.68; H218 15.48 -2.47 17.81"}, {"state": "NMe₃", "formula": "C₃H₉N", "bader_charges_e": {"N1": -1.03}}, {"state": "the surface without its Al atom and 3 F", "formula": "Al₄₇F₁₄₁", "other_starts_relaxed_by_dft_lie_higher_by_eV": [0.15, 0.2, 0.44], "bonded_neighbours_Å": {"F102": "Al17 1.64", "F60": "Al3 1.68", "F101": "Al16 1.64", "F114": "Al28 1.64", "F64": "Al46 1.64", "Al28": "F114 1.64, F96 1.77, F78 1.77, F134 1.78, F180 1.89", "Al16": "F101 1.64, F174 1.75, F99 1.76, F98 1.80, F100 1.91", "Al35": "F90 1.72, F100 1.73, F103 1.73, F145 1.81, F176 1.81"}, "gap_eV": {"r²SCAN+rVV10": 6.41, "HSE06-D3(BJ)": 7.8}, "dipole_e_Å": 0.45, "positions_Å": "Al16 10.98 3.91 14.67; Al28 10.68 -3.07 14.68; Al35 7.49 3.81 14.68; F60 11.13 -0.07 12.99; F64 13.54 -0.17 16.00; F101 11.34 2.49 15.40; F102 8.86 0.47 15.27; F114 10.93 -2.30 16.10"}, {"state": "AlF₃(NMe₃)₂", "formula": "AlC₆H₁₈N₂F₃", "bonded_neighbours_Å": {"Al1": "F2 1.69, F4 1.69, F3 1.69, N5 2.09, N18 2.09"}, "bader_charges_e": {"Al1": 2.6, "F2": -0.89, "F3": -0.89, "F4": -0.89, "N5": -1.15, "N18": -1.15}, "homo_lumo_gap_eV": {"r²SCAN+rVV10": 6.76, "HSE06-D3(BJ)": 7.27}, "positions_Å": "Al1 9.55 9.58 9.54; F2 10.84 8.48 9.44; F3 8.38 9.39 10.75; F4 9.43 10.85 8.44; N5 10.67 10.79 10.82; C6 11.03 10.03 12.03; C7 9.88 11.97 11.20; C8 11.90 11.22 10.12; H9 10.12 9.71 12.53; H10 11.63 10.65 12.71; H11 11.61 9.15 11.73; H12 9.61 12.52 10.30; H13 8.97 11.64 11.70; H14 10.46 12.62 11.87; H15 12.50 11.86 10.78; H16 11.62 11.77 9.23; H17 12.47 10.34 9.84; N18 8.42 8.36 8.27; C19 8.26 7.03 8.88; C20 9.12 8.23 6.98; C21 7.10 8.97 8.06; H22 7.67 6.38 8.23; H23 9.24 6.59 9.05; H24 7.75 7.14 9.84; H25 8.54 7.59 6.30; H26 9.24 9.22 6.54; H27 10.10 7.79 7.15; H28 6.49 8.35 7.39; H29 7.23 9.96 7.61; H30 6.60 9.08 9.02"}, {"state": "AlF₃", "formula": "AlF₃", "bonded_neighbours_Å": {"Al1": "F4 1.63, F3 1.63, F2 1.63"}, "bader_charges_e": {"Al1": 2.6, "F4": -0.87}}, {"state": "the surface without its Al atom and 3 F, with its other metal atoms free to change sites", "formula": "Al₄₇F₁₄₁", "other_starts_relaxed_by_dft_lie_higher_by_eV": [0.31, 0.48, 0.61, 0.78, 0.84], "bonded_neighbours_Å": {"F64": "Al46 1.63", "Al46": "F64 1.63, F144 1.77, F167 1.80, F103 1.81, F60 1.89", "F103": "Al16 1.78, Al46 1.81", "F60": "Al3 1.78, Al46 1.89", "F115": "Al28 1.64", "Al47": "F173 1.66, F157 1.76, F78 1.77, F164 1.79, F169 1.84", "Al17": "F149 1.77, F105 1.78, F104 1.82, F143 1.90, F136 1.93, F150 1.97", "Al34": "F177 1.63, F175 1.81, F162 1.82, F180 1.83, F149 1.84"}, "gap_eV": {"r²SCAN+rVV10": 6.68, "HSE06-D3(BJ)": 8.1}, "dipole_e_Å": 0.27}]}, "run_times": ["r²SCAN+rVV10 relaxation in our DFT code, with the learned potential PET-MAD choosing the steps, 17 runs (188 to 218 atoms): 61 to 596 s each on 16 vCPUs (AMD EPYC, AMD EPYC 9755, Intel Xeon).", "r²SCAN+rVV10 single point in our DFT code, with a search for lower electronic states, 17 runs (188 to 218 atoms): 74 to 236 s each on 16 vCPUs (AMD EPYC, AMD EPYC 9755, Intel Xeon, Intel Xeon 6975P-C).", "search for low forms with the learned potential PET-MAD and D3(BJ), 7 runs (188 to 218 atoms): 2,043 to 5,615 s each on 16 vCPUs (AMD EPYC, Intel Xeon).", "search for low forms with the learned potential PET-MAD and D3(BJ) (192 atoms): 3,108 s on 32 vCPUs (Intel Xeon).", "rev-vdW-DF2 single point in our DFT code, with a search for lower electronic states, 5 runs (188 to 218 atoms): 55 to 170 s each on 16 vCPUs (AMD EPYC, AMD EPYC 9755, Intel Xeon 6975P-C).", "RPBE single point in our DFT code, with a search for lower electronic states, 5 runs (188 to 218 atoms): 40 to 156 s each on 16 vCPUs (AMD EPYC, AMD EPYC 9755, Intel Xeon, Intel Xeon 6975P-C).", "HSE06-D3(BJ) single point in our DFT code, with a search for lower electronic states (192 atoms): 16 s on one H200.", "ωB97M-V single point in our DFT code, with a search for lower electronic states (192 atoms): 45 s on one H200.", "HSE06-D3(BJ) single point in our DFT code, with a search for lower electronic states, 4 runs (188 to 218 atoms): 20 to 26 s each on one H100.", "ωB97M-V single point in our DFT code, with a search for lower electronic states, 4 runs (188 to 218 atoms): 45 to 59 s each on one H100.", "search for a molecule's low forms with the learned potential OrbMol-v2, 3 runs (4 to 30 atoms): 15 to 130 s each on 8 vCPUs (AMD EPYC).", "r²SCAN+rVV10 relaxation of a molecule in our DFT code, with the learned potential OrbMol-v2 choosing the steps, 3 runs (4 to 30 atoms): 13 to 36 s each on 16 vCPUs (AMD EPYC).", "r²SCAN+rVV10 single point of a molecule in our DFT code, with a search for lower electronic states, 2 runs (4 to 13 atoms): 29 to 40 s each on 8 vCPUs (AMD EPYC).", "rev-vdW-DF2 single point of a molecule in our DFT code, with a search for lower electronic states, 2 runs (4 to 13 atoms): 18 to 22 s each on 8 vCPUs (AMD EPYC).", "RPBE single point of a molecule in our DFT code, with a search for lower electronic states, 2 runs (4 to 13 atoms): 10 to 11 s each on 8 vCPUs (AMD EPYC).", "HSE06-D3(BJ) single point of a molecule in our DFT code, with a search for lower electronic states, 2 runs (4 to 13 atoms): 20 to 30 s each on 8 vCPUs (AMD EPYC).", "ωB97M-V single point of a molecule in our DFT code, with a search for lower electronic states, 2 runs (4 to 13 atoms): 63 to 89 s each on 8 vCPUs (AMD EPYC).", "r²SCAN+rVV10 single point of a molecule in our DFT code, with a search for lower electronic states (30 atoms): 48 s on 16 vCPUs (AMD EPYC).", "rev-vdW-DF2 single point of a molecule in our DFT code, with a search for lower electronic states (30 atoms): 25 s on 16 vCPUs (AMD EPYC).", "RPBE single point of a molecule in our DFT code, with a search for lower electronic states (30 atoms): 13 s on 16 vCPUs (AMD EPYC).", "HSE06-D3(BJ) single point of a molecule in our DFT code, with a search for lower electronic states (30 atoms): 22 s on one H200.", "ωB97M-V single point of a molecule in our DFT code, with a search for lower electronic states (30 atoms): 22 s on one H200.", "r²SCAN+rVV10 single point of the bulk crystal in our DFT code, with a search for lower electronic states (8 atoms): 4 s on 16 vCPUs (AMD EPYC).", "rev-vdW-DF2 single point of the bulk crystal in our DFT code, with a search for lower electronic states (8 atoms): 4 s on 16 vCPUs (AMD EPYC).", "RPBE single point of the bulk crystal in our DFT code, with a search for lower electronic states (8 atoms): 3 s on 16 vCPUs (AMD EPYC).", "HSE06-D3(BJ) single point of the bulk crystal in our DFT code, with a search for lower electronic states (8 atoms): 42 s on 16 vCPUs (AMD EPYC).", "ωB97M-V single point of the bulk crystal in our DFT code, with a search for lower electronic states (8 atoms): 23 s on one H200."]}